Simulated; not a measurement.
{"formula": "KV(SO4)2", "space_group": "C2/m", "property": "magnetic ground state among collinear orders", "method": {"name": "r²SCAN+U (U = 1 eV on V)", "program": "dft", "known_error": "On oxides and halides with a U in our tests, it told rightly whether a magnet has a net moment or is an antiferromagnet in 158 of 184, missed measured ordered moments by 0.3 μB on average, and gave an order to 10 of 11 that really have none. Its competing phases and elements may have used one too. Put on one zero, their energies agreed within 0.13 meV per atom in nine of ten, but about one magnetic run in fifty ended in another state."}, "notes": ["The moments are spins alone, and a site's is that within a sphere whose radius is about 0.4 of its atom's shortest bond.", "In our tests on oxides, the gap in r²SCAN with a U missed measured ones by 0.5 eV on average, and was about as often too wide as too narrow."], "caution": "Some of these results are doubtful; see the notes after them.", "values": {"magnetic_order": "antiferromagnetic", "kind_of_order_is_decided_in_this_method": false, "net_moment_μB_per_formula_unit": 0.0, "site_moments_μB": {"V": [1.57, -1.57]}, "list_of_orders": [{"order": "the ground state's order (spins opposed in half of the V–V pairs at 4.85 Å and all at 7.85 Å)", "energy_meV_per_magnetic_atom": -0.4}, {"order": "spins opposed in half of the V–V pairs at 4.85 Å and none at 7.85 Å", "energy_meV_per_magnetic_atom": -0.4}, {"order": "spins opposed in none of the V–V pairs at 4.85 Å and all at 7.85 Å", "energy_meV_per_magnetic_atom": 0.0}, {"order": "parallel spins", "energy_meV_per_magnetic_atom": 0}, {"order": "spins opposed in all of the V–V pairs at 4.85 Å and all at 7.85 Å", "energy_meV_per_magnetic_atom": 0.1}]}, "structure": {"cell": {"a": 8.212, "b": 5.167, "c": 7.846, "beta": 94.23}, "sites": [["K", "2a", 0, 0, 0], ["V", "2c", 0, 0, 0.5], ["S", "4i", 0.3711, 0, 0.7011], ["O", "4i", 0.2421, 0, 0.5611], ["O", "4i", 0.3128, 0, 0.8705], ["O", "8j", 0.0225, 0.2673, 0.3186]], "relaxed_in": "r²SCAN+U (U = 1 eV on V)", "starting_structure": "a calculated one from the Materials Cloud three-dimensional crystals database, as copied in the data set Massive Atomic Diversity"}, "ground_state": {"method": "r²SCAN+U", "program": "dft", "energy_above_hull_meV_per_atom": 0}, "notes_on_the_results": {"notes": ["By their coarse meshes of k-points, the list's energies can be several meV off.", "The lowest orders that were compared lie within 1 meV per magnetic atom of each other, so in this method the crystal would order only below about 10 K, if at all, unless other pairs of spins couple more strongly.", "The magnetic order is undecided, since the lowest states are too close to rank with confidence. One of them has a net moment of 2.0 μB per formula unit, and the values are for another. Spins are opposed in half of the V–V pairs at 4.85 Å and in all at 5.17 Å. The spins form alternating (1 1 −1) layers, 3.9 Å apart.", "This is the lowest state found from seven collinear starts. The list's distances and energies, per V, are from rougher runs with fewer k-points, on the structure relaxed from parallel spins. With the full k-points, and relaxed only where that promised a gain, this state lies 0.4 meV per V below parallel spins. Relaxing this order promised next to no gain, so its structure is the one to which the parallel start relaxed. The gap depends on the order: in r²SCAN+U and on the same k-points, another state, with a net moment of 2.0 μB per formula unit, has a gap that is 0.38 eV narrower. The list leaves out further states, from +0.1 up.", "The electrons with a U may settle in several states, and this is the lowest that a search found in this cell."]}}